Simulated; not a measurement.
{"formula": "Y4CuAl", "space_group": "C2/c", "property": "magnetic ordering temperature, exchange couplings and magnons", "method": {"name": "r²SCAN linear response, with a classical Monte Carlo", "program": "The DFT code and UppASD 6.0.2"}, "notes": ["These values belong to the calculated collinear order, which may well not be the real one, and another order would have others.", "The spins are turned slightly, with all the electrons free to relax, and the energy is mapped on E = −Σ J e·e over pairs of unit vectors, so a positive J favours parallel spins.", "The response is on a k-mesh of 288 points, with 132 empty bands and a smearing of 0.1 eV.", "The model leaves out anisotropy, which can hold a collinear order against a small gain.", "The Curie–Weiss temperature is much rougher than an ordering temperature, and can have the wrong sign where couplings compete.", "A coupling's neighbours are the number of such pairs that an atom of its first site has, on average.", "An element's sites are numbered as they come in the structure.", "The remaining notes are on the crystal's structure and ground state.", "r²SCAN can give a metal moments that are too large, or that the real one lacks, and can choose the wrong order."], "caution": "Some of these results are doubtful; see the notes after them.", "structure": {"cell": {"a": 8.932, "b": 13.658, "c": 6.208, "beta": 120.25}, "sites": [["Y", "8f", 0.1221, 0.1843, 0.0877], ["Y", "8f", 0.2126, 0.432, 0.3086], ["Cu", "4e", 0, 0.0019, 0.25], ["Al", "4e", 0, 0.6265, 0.25]], "relaxed_in": "r²SCAN", "starting_structure": "a calculated one from the Alexandria database"}, "values": {"curie_temperature_K": null, "mean_field_temperature_K": null, "curie_weiss_temperature_K": 97, "model_keeps_the_order": false, "magnon_bandwidth_meV": null, "mean_spins_with_what_they_induce_μB": {"Y1": 0.34, "Y2": 0.36}, "chief_couplings": [{"pair": "Y1–Y1", "distance_Å": 3.48, "neighbours": 1, "J_meV": 4.3}, {"pair": "Y1–Y1", "distance_Å": 3.62, "neighbours": 1, "J_meV": 3.09}, {"pair": "Y2–Y2", "distance_Å": 3.49, "neighbours": 1, "J_meV": 0.7}, {"pair": "Y2–Y2", "distance_Å": 3.62, "neighbours": 2, "J_meV": 3.12}, {"pair": "Y2–Y2", "distance_Å": 4.81, "neighbours": 1, "J_meV": 5.11}, {"pair": "Y2–Y2", "distance_Å": 5.54, "neighbours": 1, "J_meV": 5.31}, {"pair": "Y1–Y2", "distance_Å": 3.54, "neighbours": 1, "J_meV": 2.6}, {"pair": "Y1–Y2", "distance_Å": 3.59, "neighbours": 1, "J_meV": 4.2}, {"pair": "Y1–Y2", "distance_Å": 3.8, "neighbours": 1, "J_meV": 2.17}]}, "ground_state": {"method": "r²SCAN", "program": "dft", "energy_above_hull_meV_per_atom": 101, "magnetic_order": "ferromagnetic", "kind_of_order_is_decided_in_this_method": false}, "notes_on_the_results": {"notes": ["No d or f shell in it has a moment of over 0.25 μB, so the model takes the atoms with the largest moments for its spins. Such moments needn't act as rigid spins, so its temperatures may be far off.", "In this calculation it is a metal.", "All of one atom's couplings add up to: Y1 +21.8, Y2 +28.2 meV. The model fades them out between 7 and 14 Å, and each sum is of the faded ones, though the chief couplings are given whole. Couplings that aren't listed change these sums markedly.", "Cooled in UppASD, the model ends in a spiral or canted state, 0.17 meV per spin below this order. That gain is 1.4% of the cooled state's energy. In that state the Y1–Y2 pairs at 5.16 Å that are parallel in this order have a mean cosine of −0.08, and the Y2–Y2 pairs at 8.06 Å that are parallel in this order have a mean cosine of −0.44.", "In a classical Monte Carlo (UppASD) the cooled state orders at 66 K, against 106 K in mean field. Since that state isn't the collinear order that was calculated, neither of its temperatures is given as a value. Couplings from small turns may not hold so far from the calculated order, so they suggest only that turning some spins would lower it. Moments this small change their size as they turn, which the model leaves out, so the temperatures may be wrong by a factor of two or more.", "The remaining notes are on the crystal's structure and ground state.", "Started from a learned potential's guess instead, DFT relaxes the crystal into another form, with space group C2/c and 26.94 Å³ per atom, which is 6 meV per atom lower, and which the energy above the hull doesn't count.", "The magnetic order is undecided, since a rougher run with opposed spins, which are slight within the atomic spheres, ended near or below parallel spins and wasn't followed up."]}, "run_times": {"this_property": ["r²SCAN single point (12 atoms, 54 k-points, spin-polarised, light settings): 41 s on 4 vCPUs (Intel Xeon).", "r²SCAN single point with exchange couplings (12 atoms, 288 k-points, spin-polarised): 92 min on 16 vCPUs (AMD EPYC).", "UppASD, classical Heisenberg Monte Carlo temperature scan with the model's ground state (8 spins and 1,130 couplings per cell, supercells of some thousands of spins): 59 s on 16 vCPUs (AMD EPYC).", "Together these used 25 vCPU-hours."]}}